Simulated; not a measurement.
{"formula": "Sr3Au2", "space_group": "R-3", "property": "barrier to an atom's migration", "of": {"atom": "Sr", "mechanism": "vacancy", "path": "the easiest"}, "method": {"name": "r²SCAN in a supercell, on paths from nudged elastic bands in the learned potential PET-MAD", "program": "The DFT code, with UPET 0.3.1 and ASE 3.30 for the paths", "known_error": "For vacancies in eight pure metals in our tests, plain r²SCAN missed measured barriers by 0.12 eV on average."}, "notes": ["The barrier is the least energy, above the lowest form of one isolated vacancy, at which the hops that were found join into an endless path. The energy to make the vacancy, its binding to other defects, and zero-point motion are left out.", "The supercell has 60 atoms and repeats every 12.7 Å, with the crystal's lattice held. The vacancy is neutral, since the crystal is a metal.", "The potential's own figures and the size corrections come from structures that the learned potential PET-MAD relaxed and DFT didn't. The potential was trained on r²SCAN.", "Each energy has its own size correction, for the strain between the defect and its periodic copies, which the potential finds in a cell of 240 atoms.", "An element's sites are numbered in the order in which the structure lists them.", "The search follows a limited number of forms and hops, and can miss a lower path.", "Fixed settings of the search for hops, unless a run says otherwise: BFGS relaxes the defect's forms to 0.015 eV/Å or for 150 steps, whichever comes first. Each hop is first relaxed halfway along, in up to 5 of the roomiest ways past the atoms in between. Only hops that may bear on a barrier, and a few more, get a band, by one of those ways. Another way gets one only if its middle lies below that band's top, so a lower way can be missed. A band starts with 5 to 9 images between its ends, and has springs of 1 eV/Å² and the improved tangent. FIRE moves it to 0.3 eV/Å or for 25 steps, and then, with its top image climbing and looser limits for the others, to 0.04 eV/Å or for 80 steps. A band that passes a resting place is split there. A top image that hasn't settled is then moved on its own, by BFGS. A hop is given up if its ends relax to other places, if over 0.12 eV/Å is left on its top image, or if an atom jumps over 2.2 Å between images. In a larger cell BFGS relaxes each form and saddle to 0.01 eV/Å or for 110 steps, with a saddle kept from moving along its unstable mode, or along its band if none is found. It counts as lost there if its fastest atom's distance to one of its 4 nearest neighbours changes by over 0.3 Å. Any band still running 120 minutes into the search is stopped, and so is any relaxation at 180 minutes.", "Fixed settings of the denser bands in PET-MAD: up to 12 hops that still have no saddle, and may decide the easiest path or the barrier that was asked for, get such bands from two starts, and keep the lower. Those have 7 to 35 images between their ends, whatever number the run has set, and springs of 5 eV/Å². FIRE moves them whole for up to 250 steps, and only then do their top images climb, by BFGS. They are given up 220 minutes into the search, and in this potential the search's other two limits on time are 180 minutes longer than usual.", "Fixed settings of DFT's correction of a hop: it takes up to 10 quasi-Newton steps, which start from the potential's force constants and move no atom over 0.2 Å. They end once the next is predicted to change the energy by under 0.02 eV, or 0.06 after the last that is allowed, and that change is added. A saddle whose first forces reach 0.15 eV/Å (rms) is also tested by a step off it, if any step is left.", "The values leave out spin–orbit coupling."], "structure": {"cell": {"a": 9.653, "c": 18.552}, "sites": [["Sr", "3a", 0, 0, 0], ["Sr", "6c", 0, 0, 0.2006], ["Sr", "18f", 0.0115, 0.2624, 0.5931], ["Au", "18f", 0.0239, 0.6115, 0.5673]], "relaxed_in": "r²SCAN", "starting_structure": "a measured one from the Crystallography Open Database"}, "values": {"barrier_eV": 1.09, "path_crosses_the_crystal": "in all three directions", "hops_calculated_in_DFT": [{"between": "Sr1 and Sr3", "length_Å": 3.82, "saddle_above_the_lowest_form_eV": 0.92}, {"between": "Sr2 and Sr3", "length_Å": 3.88, "saddle_above_the_lowest_form_eV": 1.09}], "neighbours_of_the_moving_atom": {"at_the_limiting_saddle": "3 Au at 2.98 to 3.10 Å and 5 Sr at 3.94 to 4.50 Å", "nearest_other_atom_there": "Au at 4.39 Å", "nearest_Au_there_had_they_not_moved": "2.56 to 2.88 Å", "nearest_Au_when_it_is_on_its_lattice_site": "5 at 3.21 to 3.65 Å"}, "size_correction_in_the_barrier_eV": -0.04, "by_the_learned_potential_alone": {"barrier_eV": 1.14, "energies_along_the_limiting_hop_without_size_correction_eV": [0.7, 0.79, 0.94, 1.11, 1.18, 1.17, 1.05, 0.89, 0.81], "limiting_hop_bows_by_Å": 0.1}}, "ground_state": {"method": "r²SCAN", "program": "dft", "energy_above_hull_meV_per_atom": 0, "magnetic_order": "none"}, "notes_on_the_results": {"notes": ["As the potential relaxes it, without DFT, the vacancy is lowest at Sr1. It is 0.69 eV higher at Sr2 and 0.79 eV higher at Sr3.", "For the vacancy, DFT's energy is that of a structure which the potential relaxed and DFT didn't, since DFT's forces on it were already small. The path that was followed crosses the crystal in the ab plane. With other hops, which only the potential followed here and puts no higher than the limiting one, a path crosses the crystal in all three directions. Only hops between Sr's own sites were tried, though in an alloy a path through another element's may be lower.", "On the potential's vacancy and saddle, r²SCAN found forces of 0.03 eV/Å (rms). Relaxing the saddle in r²SCAN moved atoms by up to 0.14 Å. That took 1 step for the saddle.", "Of 9 candidate hops, the potential has a finished band for 4. With no correction for the cell's size, it has the limiting hop's top at 1.18 eV. The lowest hops that this calculation left to the potential are one from Sr1 to Sr2, of 3.72 Å along c, with its top at 0.78 eV; one from Sr3 to Sr3, of 4.04 Å, at 1.50 eV. Those with no finished band include one from Sr3 to Sr3, of 4.25 Å, whose roughly relaxed middle lies at 1.72 eV.", "Joining hops into one network in all three directions takes 1.09 eV, by a calculation that rests partly on structures which only the potential relaxed.", "In the supercell the potential has 1.18 eV for the saddle that limits its own easiest path, and on the same structures, with no atom moved, a second potential, PET-OMat, has 0.91 eV."]}, "run_times": {"this_property": ["The learned potential PET-MAD, relaxations and nudged elastic bands for a vacancy's hops, then single points of the smaller cell in PET-OMat (59 atoms, at least 4 paths, minima and saddles relaxed again with 239 atoms): 82 s on 16 vCPUs (AMD EPYC).", "The learned potential PET-MAD, finite-difference Hessian to precondition DFT's steps, 3 runs (59 atoms): 35 to 47 s each on 4 vCPUs (AMD EPYC), summing to 2.1 min.", "r²SCAN single point, 5 runs (59 atoms, 54 k-points): 2.3 to 4.2 min each on 16 vCPUs (AMD EPYC), summing to 17 min.", "Together these used 5.0 vCPU-hours."]}}